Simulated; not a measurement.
{"formula": "Ni5ZrO4(BO3)2", "space_group": "Pmc2_1", "property": "magnetic ground state among collinear orders", "method": {"name": "r²SCAN+U (U = 2.4 eV on Ni)", "program": "dft", "known_error": "On oxides and halides with a U in our tests, it told rightly whether a magnet has a net moment or is an antiferromagnet in 158 of 184, missed measured ordered moments by 0.3 μB on average, and gave an order to 10 of 11 that really have none. Its competing phases and elements may have used any of our builds. Put on one zero, their energies agreed within 0.13 meV per atom in nine of ten, but about one magnetic run in fifty ended in another state."}, "notes": ["The moments are spins alone, and a site's is that within a sphere whose radius is about 0.4 of its atom's shortest bond.", "A label such as Ni1 counts that element's sites, in the structure's order.", "In our tests on oxides of divalent Mn or Ni, the gap in r²SCAN with a U was mostly too narrow, by up to 1.8 eV."], "caution": "Some of these results are doubtful; see the notes after them.", "values": {"magnetic_order": "ferrimagnetic", "kind_of_order_is_decided_in_this_method": false, "net_moment_μB_per_formula_unit": 2.0, "magnetisation_T": 0.13, "site_moments_μB": {"Ni1": 1.65, "Ni2": -1.65, "Ni3": 1.67, "Ni4": -1.67, "Ni5": 1.66, "O1": 0.11, "O2": -0.1, "O4": 0.07, "O6": -0.08, "O7": 0.1, "O8": 0.07, "O9": 0.04, "O10": -0.04}, "list_of_orders": [{"order": "the ground state's order (spins opposed in all of the Ni4–Ni5 pairs at 2.68 Å, none of the Ni2–Ni4 pairs at 2.93 Å, none of the Ni3–Ni5 pairs at 3.03 Å, all of the Ni4–Ni5 pairs at 4.11 Å and none of the Ni1–Ni3 pairs at 4.98 Å)", "energy_meV_per_magnetic_atom": -16.8}, {"order": "spins opposed in all of the Ni4–Ni5 pairs at 2.68 Å, none of the Ni2–Ni4 pairs at 2.93 Å, none of the Ni3–Ni5 pairs at 3.03 Å, all of the Ni4–Ni5 pairs at 4.11 Å and all of the Ni1–Ni3 pairs at 4.98 Å", "energy_meV_per_magnetic_atom": -16.8}, {"order": "spins opposed in all of the Ni4–Ni5 pairs at 2.68 Å, none of the Ni2–Ni4 pairs at 2.93 Å, all of the Ni3–Ni5 pairs at 3.03 Å, all of the Ni4–Ni5 pairs at 4.11 Å and none of the Ni1–Ni3 pairs at 4.98 Å", "energy_meV_per_magnetic_atom": -16.8}, {"order": "parallel spins", "energy_meV_per_magnetic_atom": 0}]}, "structure": {"cell": {"a": 3.116, "b": 9.248, "c": 12.38}, "sites": [["Ni", "2a", 0, 0.2311, 0], ["Ni", "2a", 0, 0.2346, 0.2767], ["Ni", "2a", 0, 0.2376, 0.5681], ["Ni", "2b", 0.5, 0.0112, 0.1665], ["Ni", "2b", 0.5, 0.237, 0.7774], ["Zr", "2b", 0.5, 0.4878, 0.3987], ["B", "2b", 0.5, 0.0288, 0.4217], ["B", "2b", 0.5, 0.4759, 0.1417], ["O", "2a", 0, 0.1382, 0.7072], ["O", "2a", 0, 0.1419, 0.1376], ["O", "2a", 0, 0.3502, 0.4269], ["O", "2a", 0, 0.3677, 0.8585], ["O", "2b", 0.5, 0.1018, 0.5187], ["O", "2b", 0.5, 0.1039, 0.3252], ["O", "2b", 0.5, 0.1221, 0.9218], ["O", "2b", 0.5, 0.3764, 0.6373], ["O", "2b", 0.5, 0.3966, 0.0463], ["O", "2b", 0.5, 0.4014, 0.2387]], "relaxed_in": "r²SCAN+U (U = 2.4 eV on Ni)", "starting_structure": "a calculated one from the Materials Project"}, "ground_state": {"method": "r²SCAN+U", "program": "dft", "energy_above_hull_meV_per_atom": 51}, "notes_on_the_results": {"notes": ["By their coarse meshes of k-points, the list's energies can be several meV off.", "The magnetic order is undecided, since the lowest states are too close to rank with confidence. One of them has opposed spins and no net moment, and the values are for another. Spins are opposed in all of the Ni4–Ni5 pairs at 2.67 Å and in none of the Ni2–Ni4 pairs at 2.92 Å. The pairs that O bridges at over 140° are Ni–O–Ni at 4.11 Å (164°), all opposed.", "This is the lowest state found from 76 collinear starts. The list's distances and energies, per Ni, are from rougher runs with fewer k-points, on the structure relaxed from parallel spins. With the two compared states relaxed and with the full k-points, this state lies 18.0 meV per Ni below parallel spins. The list leaves out further states, from −16.5 up."]}}